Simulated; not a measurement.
{"formula": "CaMg2Rh2", "space_group": "P4/mbm", "property": "relaxed structure and formation energy", "method": {"name": "r²SCAN", "program": "dft", "known_error": "On alloys and other crystals with few anions or none in our tests, it missed measured formation enthalpies by 0.05 eV per atom and volumes by 1.5% on average. Its competing phases and elements may have used any of our builds. Put on one zero, their energies agreed within 0.13 meV per atom in nine of ten, but about one magnetic run in fifty ended in another state."}, "notes": ["A learned potential took the relaxation's first steps, and DFT finished it. No distortion of lower symmetry was looked for, except any that an order of spins or orbitals brings, so the crystal may be unstable against one.", "The hull is built from a list of measured and predicted phases of these elements, in the same method. Most of those were relaxed by a learned potential and then loosely by DFT, which in a few left the potential's cell as it was.", "In our tests the cohesive energies of 22 transition metals missed by 0.4 eV per atom on average, and a compound carries its elements' errors in proportion.", "The states at the Fermi level are averaged over about 0.1 eV.", "The formation energy is relative to fcc Ca, hcp Mg and fcc Rh.", "Our list of phases has no other structure of this formula, so none was compared."], "values": {"formation_energy_eV_per_atom": -0.394, "energy_above_hull_meV_per_atom": 41, "cohesive_energy_eV_per_atom": 3.67, "band_gap_eV": 0.0, "states_at_fermi_level_per_eV_per_atom": 0.27, "unenhanced_sommerfeld_coefficient_mJ_per_K2_per_mol_of_atoms": 0.65, "density_g_per_cm3": 5.47, "volume_Å3_per_atom": 17.88, "magnetic_order": "none", "dimensions_of_bonding": 3, "is_polar": false, "nearest_neighbours_Å": {"Mg–Rh": 2.71, "Ca–Rh": 2.87}, "neighbours": {"Ca": "4 Rh at 2.87 Å, 2 Ca at 3.12 Å and 8 Mg at 3.32 Å", "Mg": "6 Rh at 2.71 Å, 3 Mg (1 at 2.97 and 2 at 3.12 Å) and 4 Ca at 3.32 Å", "Rh": "6 Mg at 2.71 Å, 2 Ca at 2.87 Å and 2 Rh at 3.12 Å"}, "lowest_mixture_of_other_formulas": [{"formula": "Mg3Rh2", "space_group": "I4/mmm", "share_of_atoms": 0.5, "formation_energy_eV_per_atom": -0.446, "structure_is_by_analogy": true}, {"formula": "Ca2MgRh2", "space_group": "Immm", "share_of_atoms": 0.5, "formation_energy_eV_per_atom": -0.423, "structure_is_from": "OQMD"}], "energy_above_that_mixture_meV_per_atom": 41}, "structure": {"cell": {"a": 7.573, "c": 3.118}, "sites": [["Ca", "2a", 0, 0, 0], ["Mg", "4h", 0.1386, 0.6386, 0.5], ["Rh", "4g", 0.3457, 0.8457, 0]], "relaxed_in": "r²SCAN", "before_relaxation": {"source": "a calculated one from the Open Quantum Materials Database", "space_group": "P4/mbm", "cell": {"a": 7.602, "c": 3.157}, "sites": [["Ca", "2a", 0, 0, 0], ["Mg", "4h", 0.1407, 0.6407, 0.5], ["Rh", "4g", 0.3479, 0.8479, 0]]}}, "notes_on_the_results": {"notes": ["No lower state came from starting with parallel spins.", "Its electrons could fill whole bands, but these overlap the next by at least 1.38 eV."]}, "run_times": {"relaxation_and_ground_state": ["The learned potential PET-MAD, first guess at the structure, which DFT may not use (10 atoms): 16 s on 4 vCPUs (AMD EPYC).", "r²SCAN single point, 5 runs (10 atoms): from 10 s (192 k-points, light settings) to 21 s (500 k-points) on 4 vCPUs (AMD EPYC), summing to 79 s.", "r²SCAN relaxation (10 atoms, 216 k-points, 5 steps): 24 s on 4 vCPUs (AMD EPYC).", "r²SCAN relaxation (10 atoms, 500 k-points, 4 steps): 12 s on 16 vCPUs (AMD EPYC).", "r²SCAN single point with band energies (10 atoms, 252 k-points, bands at 141 k-points): 11 s on 16 vCPUs (AMD EPYC).", "Together these used 14 vCPU-minutes."]}}